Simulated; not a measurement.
{"formula": "YNiRh4Ga2", "space_group": "P4/mmm", "property": "plasma frequency and Fermi velocity", "method": {"name": "r²SCAN", "program": "The DFT code and BoltzTraP2 26.3.1", "known_error": "In our tests on 28 metals, its plasma frequencies missed the measured ones by 13% in the median and were mostly too high, most of all in the magnets Fe and FeSn, at 1.7 and 2.6 times the measured."}, "notes": ["BoltzTraP2 interpolated the bands from 216 irreducible k-points. The sums over the Fermi surface are at 300 K, without spin–orbit coupling. The plasma frequency is Drude's, unscreened. All electrons are taken to have one mean free path λ, which isn't calculated. Correlations that make electrons heavier are left out.", "These are the figures of the magnetic order that is given, and can change much with that order.", "The remaining notes are on the crystal's structure and ground state.", "r²SCAN can give a metal moments that are too large, or that the real one lacks, and can choose the wrong order."], "values": {"plasma_frequency_eV": 1.67, "rms_fermi_velocity_1e5_m_per_s": 2.65, "resistivity_times_mean_free_path_1e-16_ohm_m2": 52.7, "lowest_plasma_frequency_eV": 1.63, "highest_plasma_frequency_eV": 1.75, "resistivity_times_mean_free_path_along_best_axis_1e-16_ohm_m2": 50.5, "resistivity_times_mean_free_path_along_worst_axis_1e-16_ohm_m2": 53.9}, "structure": {"cell": {"a": 4.317, "c": 6.296}, "sites": [["Y", "1a", 0, 0, 0], ["Ni", "1d", 0.5, 0.5, 0.5], ["Rh", "4i", 0, 0.5, 0.2764], ["Ga", "1b", 0, 0, 0.5], ["Ga", "1c", 0.5, 0.5, 0]], "relaxed_in": "r²SCAN", "starting_structure": "a calculated one from the Open Quantum Materials Database"}, "ground_state": {"method": "r²SCAN", "program": "dft", "energy_above_hull_meV_per_atom": 50, "magnetic_order": "antiferromagnetic"}, "notes_on_the_results": {"notes": ["The plasma frequency is 1.63 eV in the ab plane and 1.75 along c, with a root mean square of 1.67. On their own k-mesh, these sums have 0.22 states per eV and atom at the Fermi level.", "The resistivity times λ is 53.9 × 10⁻¹⁶ Ω m² in the ab plane and 50.5 along c, with a harmonic mean of 52.7."]}, "run_times": {"this_property": ["r²SCAN single point with band energies, 5 runs (16 atoms, 384 k-points, spin-polarised): from 28 s (bands at 45 k-points) to 92 s (bands at 320 k-points) on 16 vCPUs (AMD EPYC), summing to 4.7 min.", "BoltzTraP2, band interpolation and Boltzmann transport, 3 runs (16 atoms, 28 bands): from 4 s (45 irreducible k-points) to 7 s (216 irreducible k-points) on 4 vCPUs (AMD EPYC), summing to 16 s.", "Together these used 76 vCPU-minutes."]}}